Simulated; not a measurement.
{"formula": "CuRh2S4", "space_group": "Fd-3m", "property": "relaxed structure and ground state", "method": {"name": "r²SCANh", "program": "dft", "in_general": "The crystal is relaxed with density functional theory in a plane-wave PAW code, using r²SCANh, a hybrid of r²SCAN with a tenth of exact exchange, with spin. DFT starts from a learned potential's guess (PET-MAD or PET-OMat) where that lies near the starting structure, and from the starting structure too where the guess goes far. A few collinear magnetic orders are tried wherever a moment survives, and the relaxation keeps the starting symmetry unless such an order lowers it. All this is at 0 K, for perfectly ordered crystals, without zero-point energy, spin–orbit coupling, a Hubbard U or long-range dispersion forces. Here r²SCAN relaxes each crystal first and searches its magnetic orders. r²SCANh then relaxes it again on a coarser k-mesh, and its energy is corrected to the usual mesh by the change that r²SCAN shows between the two. That leaves an error of about 2 meV per atom in an insulator, and up to 20 in a metal. Where both functionals give a crystal no moments and a gap of over 0.15 eV, and r²SCAN shows that the coarser mesh displaces its structure, that is corrected in the same way."}, "notes": ["r²SCANh began from r²SCAN's result, and ran on a coarser k-mesh. Its energy is corrected to the usual mesh by the change that r²SCAN shows between the two, which in a metal leaves it uncertain by 5 to 20 meV per atom."], "values": {"volume_Å3_per_atom": 16.74, "density_g_per_cm3": 5.64, "formation_energy_eV_per_atom": -0.626, "band_gap_eV": 0.0, "magnetic_order": "ferromagnetic", "net_spin_moment_μB_per_formula_unit": 0.7, "largest_atomic_spin_moment_μB": 0.12}, "structure": {"origin_choice": 2, "cell": {"a": 9.786}, "sites": [["Cu", "8a", 0.125, 0.125, 0.125], ["Rh", "16d", 0.5, 0.5, 0.5], ["S", "32e", 0.2591, 0.2591, 0.2591]], "relaxed_in": "r²SCANh", "starting_structure": "a measured one from the Crystallography Open Database", "before_relaxation": {"space_group": "Fd-3m", "origin_choice": 2, "cell": {"a": 9.791}, "sites": [["Cu", "8a", 0.125, 0.125, 0.125], ["Rh", "16d", 0.5, 0.5, 0.5], ["S", "32e", 0.259, 0.259, 0.259]]}}, "measured": ["Measured at an unlisted temperature: a = 9.791 Å (Riedel et al., Journal of Solid State Chemistry, 1981; COD 9012150). The relaxed volume is 0.1% smaller. In the measured cell, the relaxed fractional coordinates put every atom within 0.01 Å of its measured place."], "notes_on_the_results": {"notes": ["Relaxed CuRh₂S₄: space group Fd-3m, 14 atoms in the primitive cell, 16.74 Å³ per atom, 5.64 g/cm³", "Neighbours: Cu has 4 S at 2.27 Å [CuS₄ tetrahedron]. Rh has 6 S at 2.36 Å [RhS₆ octahedron, angles 86 to 94°]. S has 1 Cu at 2.27 Å and 3 Rh at 2.36 Å. The shortest Rh–Rh distance is 3.46 Å.", "Formation energy: −0.626 eV per atom, from fcc Cu (space group Fm-3m), fcc Rh (space group Fm-3m) and orthorhombic S₈ (space group Fddd).", "Magnetism: ferromagnetic, with a net moment of 0.70 μB per formula unit (μ₀M = 0.070 T). The moments within atomic spheres, whose radii are about 0.4 of each atom's shortest bond and so grow with it, are Cu 0.12, Rh 0.07, S 0.08 μB. r²SCAN gives smaller moments or none. These came from a start with parallel high spins in r²SCANh, which ended 5 meV per atom below its run from r²SCAN's state, before any atom moved. Opposed spins of that size weren't tried, so they may lie lower.", "r²SCAN had relaxed the crystal to 16.83 Å³ per atom.", "Band gap (r²SCANh): none, so it is a metal."]}, "run_times": {"this_calculation": ["r²SCAN single point, 13 runs (14 atoms): from 4 s (5×5×5 k-mesh, light settings) to 17 s (7×7×7 k-mesh, spin-polarised) on 4 vCPUs, summing to 2.5 min.", "r²SCAN single point, 2 runs (spin-polarised, light settings): 7 s (14 atoms, 5×5×5 k-mesh) and 16 s (28 atoms, 108 k-points) on 16 vCPUs (Intel Xeon).", "r²SCAN single point (28 atoms, 108 k-points, spin-polarised, light settings): 3 s on one H100 GPU.", "r²SCAN relaxation (14 atoms, 6×6×6 k-mesh, 4 steps): 22 s on 4 vCPUs (Intel Xeon Platinum 8259CL).", "r²SCANh single point, 4 runs (14 atoms, 4×4×4 k-mesh): from 43 s to 3.2 min (spin-polarised) on 16 vCPUs (AMD EPYC), summing to 7.8 min.", "PBEsol+U single point (14 atoms, 16 k-points, spin-polarised): 7 s on 4 vCPUs (Intel Xeon Platinum 8124M).", "r²SCANh relaxation, 2 runs (14 atoms, 4×4×4 k-mesh, 3 steps): 2.5 min and 5.8 min (spin-polarised) on 16 vCPUs (AMD EPYC).", "Together these used 4.6 vCPU-hours and 3 s of an H100."]}}